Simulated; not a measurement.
{"material": "amorphous Hf₅₀Zr₂₈La₂₂ oxide", "family": "amorphous high-κ oxides", "design": {"base": "Hf", "second": "Zr", "second_percent": 28, "third": "La", "third_percent": 22, "fourth": null, "fourth_percent": 0, "nitrogen": 0}, "nominal_atomic_percent": {"Hf": 17.3, "La": 7.61, "O": 65.4, "Zr": 9.69}, "method": "One cell of this glass, which learned potentials quenched from the melt and DFT then relaxed. One cell's values scatter about the glass's. Springs kept the hot anions from pairing. So fast a quench leaves more disorder than a real glass has, and the composition may really crystallise or unmix. VASP then calculated the cells in r²SCAN+rVV10 at one k-point, without spin. A cell counts as relaxed if no force is over 0.15 eV/Å. A learned potential proposes how the ions follow a strain or a field, and directions in which it slides are pinned. That can leave one cell's modulus a fifth too high. The moduli are Voigt's averages, an upper bound. Neighbours are counted within 1.32 times the cation's usual distance to its three nearest anions, and their means are over the cations. The mean bond length averages each kind of bond's median. The formation energy is from the elements' crystals and molecules, whose runs had their own cutoff and k-meshes, with no correction. The electrons' responses are plain r²SCAN's. The spectrum is of independent electrons on a finer mesh, with the empty bands raised by HSE06's shift. Tauc's line is fitted where α is 30,000 to 200,000 per cm, and no gap is given where it ends well below the cells' lowest transitions. The index is at 633 nm, from ε∞ in a finite field, with that spectrum's dispersion.", "check_against_measurements": {"summary": "Against measurements on dense films and bulk glasses of oxides and oxynitrides, this method's mean error, and its root-mean-square error in a change, were: density 1% low and 5% (45 cases); Young's modulus 18% low and 21% (29 cases); index 1% high and 3% (34 cases); dielectric constant κ 3% low and 37% (76 cases); Tauc gap 13% low and 23% (31 cases, and 1 with no value). Over amorphous materials of all sorts, they were 1% high and 2% for 50 bond lengths, and 1% high and 13% for 53 coordination numbers. No formation energy or thermal conductivity was compared.", "properties": {"density": {"bar": "met", "least_change_taken_as_resolved": "12%"}, "Young's modulus": {"bar": "missed, with an error in a change of 21% (23% among films), against a bar of 11% and 64% for predicting no change", "least_change_taken_as_resolved": "26%"}, "refractive index": {"bar": "missed, with an error in a change of 4.1% among films, against a bar of 3.5% and 19% for predicting no change", "least_change_taken_as_resolved": "7%"}, "dielectric constant κ": {"bar": "missed, with an error in a change of 37% (45% among films), against a bar of 15% and 90% for predicting no change", "least_change_taken_as_resolved": "57%"}, "Tauc gap": {"bar": "missed, with an error in a change of 23%, against a bar of 9% and 39% for predicting no change", "least_change_taken_as_resolved": "26%"}, "mean bond length": {"bar": "missed, with an error in a change of 2.7% among films, against a bar of 2% and 22% for predicting no change", "least_change_taken_as_resolved": "4%"}, "mean coordination number": {"bar": "missed, with an error in a change of 13% (15% among films), against a bar of 10% and 69% for predicting no change", "least_change_taken_as_resolved": "17%"}}}, "atoms_in_the_cell": {"Hf": 18, "La": 8, "O": 68, "Zr": 10}, "density_g_per_cm3": 7.603, "youngs_modulus_gpa": 125.09, "mean_coordination": 6.5, "mean_bond_length_angstrom": 2.202, "formation_energy_ev_per_atom": -3.735, "bulk_modulus_gpa": 106.774, "shear_modulus_gpa": 47.937, "failures": [], "structure_from_the_learned_potential": {"cubic_cell_side_angstrom": 11.174, "positions_angstrom": {"Hf": [[3.585, 4.746, 7.272], [5.759, 0.398, 4.444], [0.882, 3.932, 2.576], [3.108, 9.364, 3.742], [8.803, 2.14, 7.084], [5.324, 8.047, 6.265], [9.062, 7.079, 7.565], [6.661, 1.93, 1.744], [5.393, 2.097, 7.107], [1.444, 6.019, 10.456], [3.619, 6.335, 1.789], [4.701, 3.887, 10.512], [2.342, 6.364, 4.802], [3.314, 10.529, 8.522], [1.088, 8.479, 1.251], [7.731, 4.614, 9.342], [9.316, 1.817, 3.901], [8.654, 10.314, 1.87]], "La": [[10.789, 9.887, 4.652], [10.647, 10.231, 9.605], [7.911, 10.15, 6.899], [2.099, 0.812, 1.001], [6.782, 0.56, 9.878], [1.603, 2.12, 5.592], [7.337, 5.159, 5.366], [9.93, 2.481, 11.145]], "O": [[10.125, 8.83, 7.452], [1.692, 3.762, 7.642], [2.235, 6.264, 6.79], [4.866, 7.886, 2.183], [0.747, 5.365, 4.145], [4.324, 8.842, 7.992], [2.884, 4.168, 5.454], [0.799, 7.868, 5.32], [2.23, 7.589, 2.978], [10.712, 2.767, 6.767], [1.804, 10.685, 4.413], [3.557, 8.091, 5.242], [8.29, 6.694, 9.461], [7.301, 7.82, 6.955], [2.785, 9.786, 1.751], [9.529, 6.59, 5.627], [5.127, 1.861, 3.025], [5.299, 3.972, 6.016], [3.84, 5.535, 3.638], [4.203, 3.155, 8.44], [11.006, 6.385, 8.238], [2.469, 1.098, 7.778], [10.839, 8.267, 2.734], [3.266, 5.249, 9.56], [1.769, 5.289, 1.226], [5.896, 5.315, 9.656], [0.565, 10.225, 0.488], [6.474, 4.092, 3.016], [1.425, 9.765, 8.055], [6.069, 7.094, 4.643], [5.854, 9.915, 5.698], [4.819, 6.38, 7.46], [5.521, 0.366, 0.773], [8.312, 9.105, 3.54], [4.334, 1.596, 5.394], [9.194, 9.217, 0.266], [0.2, 7.436, 11.008], [8.918, 0.565, 8.384], [0.664, 1.205, 9.987], [8.224, 0.726, 0.596], [4.812, 10.273, 3.257], [9.514, 0.565, 5.607], [2.582, 2.954, 3.206], [8.455, 3.103, 5.218], [8.579, 2.788, 2.148], [0.547, 2.502, 1.269], [10.169, 5.024, 2.337], [8.676, 5.021, 7.51], [4.606, 4.842, 1.011], [10.103, 0.12, 2.892], [3.211, 2.46, 10.819], [11.119, 2.63, 3.949], [7.026, 2.846, 8.168], [8.271, 6.256, 3.445], [9.42, 3.187, 8.957], [3.486, 10.473, 10.449], [5.442, 8.3, 10.565], [6.844, 9.335, 1.343], [0.573, 4.171, 9.906], [2.217, 7.455, 9.059], [7.597, 9.584, 9.262], [7.355, 6.714, 1.154], [6.939, 1.112, 6.164], [6.366, 2.82, 11.052], [2.869, 7.439, 0.249], [5.097, 0.428, 8.223], [8.605, 4.477, 11.121], [7.443, 0.636, 3.25]], "Zr": [[1.04, 7.869, 7.403], [2.027, 2.463, 9.202], [7.579, 8.159, 10.74], [6.879, 7.794, 2.903], [4.224, 7.198, 9.325], [10.328, 6.581, 3.78], [10.864, 4.323, 8.04], [4.399, 3.553, 3.999], [8.114, 4.887, 1.892], [4.752, 9.656, 0.91]]}}, "structure_relaxed_by_dft": {"cubic_cell_side_angstrom": 11.137, "positions_angstrom": {"Hf": [[3.557, 4.732, 7.263], [5.757, 0.438, 4.39], [0.882, 3.953, 2.562], [3.179, 9.309, 3.68], [8.754, 2.136, 7.037], [5.278, 8.042, 6.28], [8.996, 7.043, 7.634], [6.678, 1.764, 1.586], [5.353, 2.093, 7.061], [1.417, 6.009, 10.359], [3.597, 6.288, 1.762], [4.652, 3.834, 10.491], [2.344, 6.349, 4.788], [3.28, 10.494, 8.484], [1.058, 8.485, 1.262], [7.658, 4.539, 9.384], [9.271, 1.833, 3.863], [8.691, 10.215, 1.923]], "La": [[10.865, 9.93, 4.64], [10.53, 10.159, 9.602], [7.948, 10.082, 6.728], [2.078, 0.831, 1.063], [6.817, 0.463, 9.715], [1.633, 2.164, 5.536], [7.296, 5.185, 5.402], [9.883, 2.468, 11.12]], "O": [[10.085, 8.774, 7.382], [1.672, 3.75, 7.603], [2.177, 6.223, 6.767], [4.806, 7.89, 2.214], [0.759, 5.353, 4.131], [4.328, 8.824, 8.005], [2.894, 4.192, 5.414], [0.75, 7.825, 5.263], [2.216, 7.557, 2.937], [10.658, 2.777, 6.724], [1.886, 10.675, 4.319], [3.505, 8.092, 5.256], [8.237, 6.604, 9.496], [7.261, 7.763, 6.928], [2.775, 9.723, 1.702], [9.548, 6.472, 5.72], [5.245, 1.946, 2.957], [5.274, 3.964, 6.018], [3.84, 5.569, 3.626], [4.176, 3.125, 8.415], [10.966, 6.363, 8.305], [2.447, 1.093, 7.717], [10.783, 8.316, 2.736], [3.228, 5.197, 9.543], [1.733, 5.337, 1.2], [5.825, 5.308, 9.669], [0.511, 10.242, 0.553], [6.437, 4.345, 3.225], [1.403, 9.72, 8.001], [5.994, 7.087, 4.654], [5.809, 9.88, 5.615], [4.771, 6.36, 7.436], [5.536, 0.325, 0.659], [8.298, 9.096, 3.645], [4.322, 1.614, 5.318], [9.203, 9.082, 0.336], [0.242, 7.498, 10.915], [8.866, 0.528, 8.299], [0.6, 1.189, 9.926], [8.265, 0.635, 0.542], [4.813, 10.312, 3.153], [9.495, 0.579, 5.563], [2.594, 2.976, 3.151], [8.398, 3.086, 5.19], [8.457, 2.781, 2.147], [0.539, 2.524, 1.259], [10.12, 5.026, 2.388], [8.607, 4.986, 7.555], [4.543, 4.693, 1.095], [10.109, 0.158, 2.877], [3.168, 2.42, 10.779], [11.079, 2.64, 3.922], [6.986, 2.791, 8.119], [8.277, 6.331, 3.49], [9.359, 3.141, 8.938], [3.435, 10.437, 10.405], [5.479, 8.323, 10.509], [6.851, 9.305, 1.387], [0.557, 4.138, 9.874], [2.219, 7.423, 8.99], [7.776, 9.458, 9.215], [7.259, 6.68, 1.212], [6.907, 1.096, 6.097], [6.386, 2.789, 10.907], [2.975, 7.383, 0.16], [5.072, 0.405, 8.167], [8.551, 4.459, 0.011], [7.452, 0.572, 3.187]], "Zr": [[1.001, 7.831, 7.369], [1.974, 2.436, 9.161], [7.582, 8.088, 10.76], [6.833, 7.794, 2.961], [4.212, 7.166, 9.336], [10.308, 6.606, 3.862], [10.785, 4.302, 8.018], [4.451, 3.609, 3.951], [8.07, 4.903, 1.975], [4.733, 9.596, 0.869]]}}, "run_times": ["melt and quench on the learned potential PET-MAD-S 1.6 (with VASP's single points, to correct its pressure), 6 runs (101 to 104 atoms): 7,630 to 10,573 s each on 4 vCPUs (AMD EPYC).", "r²SCAN+rVV10 relaxation in VASP, 6 runs (101 to 104 atoms): 659 to 5,463 s each on 16 vCPUs (AMD EPYC, Intel Xeon).", "r²SCAN response to a field in VASP, 4 runs (101 to 104 atoms): 3,522 to 4,823 s each on 16 vCPUs (AMD EPYC).", "r²SCAN+rVV10 force constants in VASP, 4 runs (101 to 104 atoms): 883 to 1,764 s each on 16 vCPUs (AMD EPYC, Intel Xeon).", "r²SCAN+rVV10 elastic constants in VASP, 6 runs (101 to 104 atoms): 1,213 to 3,325 s each on 16 vCPUs (AMD EPYC, Intel Xeon).", "HSE06 levels in VASP, 4 runs (101 to 104 atoms): 525 to 743 s each on 16 vCPUs (AMD EPYC, Intel Xeon).", "r²SCAN optical spectrum in VASP, 4 runs (101 to 104 atoms): 1,282 to 2,280 s each on 16 vCPUs (AMD EPYC)."]}